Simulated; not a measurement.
{"formula": "K3Ni2O4", "space_group": "P2_1/m", "property": "band gap and magnetic moments under pressure", "method": {"name": "r²SCAN+U (U = 2.4 eV on Ni), from cells of slightly less and more volume with the shape and atoms relaxed, at 0 K", "program": "dft", "known_error": "In our tests of r²SCAN on nine mostly stiff crystals without moments, the gap's dE/d ln V was on average 1.0 eV from the measured one and its dE/dP 7 meV per GPa, though a soft crystal's error per GPa can be many times that, and those tests say nothing of a magnet's slopes."}, "notes": ["The remaining notes are on the crystal's structure and ground state.", "In our tests on oxides, the gap in r²SCAN with a U missed measured ones by 0.5 eV on average, and was about as often too wide as too narrow.", "r²SCAN+U can choose the wrong magnetic order, or give one to a crystal that really has none.", "With a U, an order of the d orbitals can distort a crystal far more than it really does."], "caution": "The crystal's structure or ground state is in some doubt; see the notes after the results.", "values": {"gap_slope_with_pressure_meV_per_GPa": -27.8, "gap_slope_with_log_volume_eV": 1.32, "least_direct_gap_slope_with_log_volume_eV": 1.26, "log_moment_slope_with_log_volume": 0.77, "hydrostatic_bulk_modulus_GPa": 47.6}, "structure": {"cell": {"a": 5.386, "b": 10.525, "c": 5.472, "beta": 112.19}, "sites": [["K", "2e", 0.2924, 0.25, 0.7078], ["K", "4f", 0.3472, 0.5719, 0.6472], ["Ni", "2a", 0, 0, 0], ["Ni", "2e", 0.9381, 0.25, 0.0745], ["O", "4f", 0.1378, 0.1159, 0.2772], ["O", "4f", 0.2602, 0.616, 0.1337]], "relaxed_in": "r²SCAN+U (U = 2.4 eV on Ni)", "starting_structure": "a measured one from the Crystallography Open Database"}, "ground_state": {"method": "r²SCAN+U", "program": "dft", "energy_above_hull_meV_per_atom": 0, "band_gap_eV": 0.96, "magnetic_order": "ferromagnetic", "kind_of_order_is_decided_in_this_method": false}, "notes_on_the_results": {"notes": ["With 2% less and more volume (steps of 0.02 in ln V), and the shape and atoms relaxed, in the same magnetic order, the pressure changes by +1.00 and −0.90 GPa, which is a bulk modulus of 47.6 GPa. Each 1% of volume changes a by 0.39%, b by 0.23% and c by 0.46%, and the angles too.", "The r²SCAN+U gap changes by −27 meV when squeezed and by +26 meV when stretched, so dE/d ln V is 1.32 eV and dE/dP is −27.8 meV per GPa.", "The least direct gap changes by −25 meV when squeezed and by +25 meV when stretched, so its dE/d ln V is 1.26 eV and its dE/dP is −26.4 meV per GPa.", "The integral of the spin density's size, which is 0.15 μB per atom, changes by −1.42% when squeezed and by +1.68% when stretched, so d ln m/d ln V is 0.77. The net moment doesn't change.", "The remaining notes are on the crystal's structure and ground state.", "The crystal's structure is within 0.1 Å of space group Cmcm.", "The crystal's relaxation began in space group Cmcm with 18 atoms in the primitive cell, and didn't keep that symmetry.", "The magnetic order is undecided, since the lowest states are too close to rank with confidence.", "The gap depends on the order: in r²SCAN+U and on the same k-points, another state, with opposed spins and no net moment, has a gap that is 0.06 eV wider."]}, "run_times": {"this_property": ["r²SCAN+U relaxation in a fixed cell, 7 runs (18 atoms, 132 k-points, spin-polarised): from 25 s (1 step) to 63 s (6 steps) on 16 vCPUs (AMD EPYC), summing to 5.2 min.", "r²SCAN+U single point with band energies, 3 runs (18 atoms, 132 k-points, bands at 84 k-points, spin-polarised): 27 to 39 s each on 16 vCPUs (AMD EPYC), summing to 99 s.", "Together these used 1.8 vCPU-hours."]}}